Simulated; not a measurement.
{"formula": "GaAlSe2", "space_group": "I4/mcm", "property": "band gap under pressure", "method": {"name": "r²SCAN, from cells of slightly less and more volume with the shape and atoms relaxed, at 0 K", "program": "dft", "known_error": "In our tests of r²SCAN on nine mostly stiff crystals without moments, the gap's dE/d ln V was on average 1.0 eV from the measured one and its dE/dP 7 meV per GPa, though a soft crystal's error per GPa can be many times that."}, "caution": "Some of these results are doubtful; see the notes after them.", "structure": {"cell": {"a": 7.851, "c": 6.193}, "sites": [["Ga", "4a", 0, 0, 0.25], ["Al", "4b", 0, 0.5, 0.25], ["Se", "8h", 0.1656, 0.6656, 0]], "relaxed_in": "r²SCAN", "starting_structure": "a calculated one from the Alexandria database"}, "values": {"gap_slope_with_pressure_meV_per_GPa": -74.9, "gap_slope_with_log_volume_eV": 2.36, "least_direct_gap_slope_with_log_volume_eV": 2.78, "hydrostatic_bulk_modulus_GPa": 31.5}, "ground_state": {"method": "r²SCAN", "program": "dft", "energy_above_hull_meV_per_atom": 127, "band_gap_eV": 0.32, "magnetic_order": "none"}, "notes_on_the_results": {"notes": ["With 1% less and more volume (steps of 0.01 in ln V), and the shape and atoms relaxed, the pressure changes by +0.32 and −0.31 GPa, which is a bulk modulus of 31.5 GPa. Each 1% of volume changes a by 0.41% and c by 0.17%.", "The r²SCAN gap changes by −24 meV when squeezed and by +23 meV when stretched, so dE/d ln V is 2.36 eV and dE/dP is −74.9 meV per GPa.", "The least direct gap changes by −28 meV when squeezed and by +27 meV when stretched, so its dE/d ln V is 2.78 eV and its dE/dP is −88.3 meV per GPa.", "A small strain leads to a lower energy, so the structure may be unstable, and these results are for it with its symmetry kept.", "The remaining notes are on the crystal's structure and ground state.", "In r²SCAN, a gap as narrow as this crystal's is often half the real one, or less."]}, "run_times": {"this_property": ["r²SCAN relaxation in a fixed cell, 5 runs (8 atoms, 192 k-points): from 10 s (1 step) to 18 s (3 steps) on 4 vCPUs (AMD EPYC), summing to 60 s.", "r²SCAN single point with band energies, 3 runs (8 atoms, 5×5×5 k-mesh, bands at 27 k-points): 10 to 11 s each on 4 vCPUs (AMD EPYC), summing to 31 s.", "Together these used 6.1 vCPU-minutes."]}}